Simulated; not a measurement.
{"formula": "CaNbVO6", "space_group": "P-31c", "property": "electric field gradients and quadrupole couplings", "method": {"name": "r²SCAN", "program": "dft", "known_error": "In our tests on 74 crystals, 83 quadrupole couplings of various elements lay typically 10% from the measured ones, and within 25% four times in five, though small ones can be far off."}, "notes": ["The gradients are for atoms at rest. Vzz is the tensor's principal value of largest size. A coupling is the size of eQVzz/h, for the isotope's tabulated quadrupole moment Q (Stone, IAEA, INDC(NDS)-0833, 2021).", "The remaining notes are on the crystal's structure and ground state.", "In our tests on thirteen oxides of pentavalent V, the gap in r²SCAN was from 13% narrower than the measured one to 30% wider, and more often wider."], "caution": "Some of these results are doubtful; see the notes after them.", "values": {"sites": {"Ca": {"Vzz_1e21_V_per_m2": -0.74, "asymmetry": 0.0, "isotope": "43Ca", "quadrupole_coupling_size_MHz": 0.727, "highest_NQR_line_MHz": 0.156}, "Nb": {"Vzz_1e21_V_per_m2": 2.92, "asymmetry": 0.0, "Vzz_axis": "along c", "isotope": "93Nb", "quadrupole_coupling_size_MHz": 22.6, "highest_NQR_line_MHz": 3.77}, "V": {"Vzz_1e21_V_per_m2": -0.82, "asymmetry": 0.0, "isotope": "51V", "quadrupole_coupling_size_MHz": 1.04, "highest_NQR_line_MHz": 0.222}, "O": {"Vzz_1e21_V_per_m2": 1.82, "asymmetry": 0.84, "isotope": "17O", "quadrupole_coupling_size_MHz": 1.13, "highest_NQR_line_MHz": 0.306}}}, "structure": {"cell": {"a": 5.1, "c": 9.973}, "sites": [["Ca", "2b", 0, 0, 0], ["Nb", "2c", "1/3", "2/3", 0.25], ["V", "2d", "2/3", "1/3", 0.25], ["O", "12i", 0.0154, 0.3804, 0.644]], "relaxed_in": "r²SCAN", "starting_structure": "a calculated one from the Alexandria database"}, "ground_state": {"method": "r²SCAN", "program": "dft", "energy_above_hull_meV_per_atom": 85, "magnetic_order": "none"}, "notes_on_the_results": {"notes": ["By Löwdin's projections, Nb's d orbitals hold 3.02 electrons, and dxy + dx²−y² − (dxz + dyz)/2 − dz² is +0.05, with z along the axis of Vzz. These counts move charge from anions to cations, so they compare only between sites with like neighbours, and to about 0.03 electron. A positive imbalance makes Vzz more positive, but uneven p orbitals, which aren't counted, often outweigh it.", "Where the asymmetry is near 1, Vzz's sign and axis say little."]}, "run_times": {"this_property": ["r²SCAN single point with electric field gradients (18 atoms, 256 k-points): 16 s on 4 vCPUs (AMD EPYC).", "r²SCAN single point (18 atoms, 256 k-points): 20 s on 4 vCPUs (AMD EPYC).", "Together these used 2.4 vCPU-minutes."]}}